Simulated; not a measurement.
{"series": "on several surfaces: first HfI₄ binds at X–H and loses I as HI; and in this step H₂O replaces the grafted group's I with OH, releasing HI", "what_changes": "the surface", "about": "These values are gathered from the members' own records, and the series may have further members that aren't given here. A pair of members is compared in the methods that have both. The methods disagree on it if two put it in opposite orders, each by more than any stated margin, and it's otherwise too close to tell if one is within that margin. Signs are counted likewise. A percentage is null where the mean size is within the margin. Agreement between methods doesn't show that they're right.", "quantities": [{"quantity": "the barrier from the lowest earlier minimum on the surface to the saddle, in eV", "methods_and_checks": ["Plane-wave PAW DFT on slabs in the DFT code, with no zero-point terms. A learned potential proposed the structures, r²SCAN+rVV10 converged them, and any other method is a single point on those. This sort of step missed our check against measurements. Against 4 measured apparent activation energies, of silanes with silica's OH and of water with Al–CH₃, with zero-point terms added, r²SCAN+rVV10 was off by 0.27 eV on average (31% of their mean size), and too low in 2. On the same structures the error was 0.26 eV (30%) in HSE06-D3(BJ), 0.28 eV (33%) in rev-vdW-DF2, 0.48 eV (56%) in RPBE. Of 5 differences over 0.3 eV between those cases, r²SCAN+rVV10 had the right sign in 3, and was off by 0.45 eV (55%) on average. One reference was measured in supercritical CO₂, and one is our slope through two measured rates. No barrier of a metal precursor, or on a nitride, was checked. As a rough test of energies, one molecule's ligand exchanges in r²SCAN+rVV10 released this share of a whole cycle's measured heat, which includes the film's condensation: 72% for Al₂O₃. RPBE has no dispersion term, so can put a state that dispersion binds, as it does a large adsorbed molecule, far too high. The methods' agreement is therefore also counted without it."], "members": [{"member": "hydroxylated monoclinic HfO₂(-111), with 2.3 terminal OH and 2.3 bridging OH per nm²", "note": "Its own record lists a doubt. It counts from the gas bound at another site.", "r²SCAN+rVV10": 1.43, "HSE06-D3(BJ)": 1.44, "rev-vdW-DF2": 1.3, "RPBE": 1.34, "ωB97M-V": 1.45}, {"member": "α-cristobalite SiO₂(101) with 4.9 single silanols per nm²", "r²SCAN+rVV10": 1.06, "HSE06-D3(BJ)": 1.13, "rev-vdW-DF2": 0.97, "RPBE": 1.1, "ωB97M-V": 1.17}], "agreement": {"margin": 0.03, "all methods but RPBE": {"on_each_member's_sign": {"agree": 2, "disagree": 0}, "on_each_pair's_order": {"agree": 1, "disagree": 0}}, "all methods": {"on_each_member's_sign": {"agree": 2, "disagree": 0}, "on_each_pair's_order": {"agree": 1, "disagree": 0}}, "HSE06-D3(BJ) against r²SCAN+rVV10": {"on_each_member's_sign": {"agree": 2, "disagree": 0}, "on_each_pair's_order": {"agree": 1, "disagree": 0}, "mean_difference": 0.04, "mean_absolute_difference_as_percent_of_the_mean_size": 3.2, "mean_absolute_difference_in_changes_between_members_as_percent_of_their_mean_size": 16.2}, "rev-vdW-DF2 against r²SCAN+rVV10": {"on_each_member's_sign": {"agree": 2, "disagree": 0}, "on_each_pair's_order": {"agree": 1, "disagree": 0}, "mean_difference": -0.11, "mean_absolute_difference_as_percent_of_the_mean_size": 8.8, "mean_absolute_difference_in_changes_between_members_as_percent_of_their_mean_size": 10.8}, "ωB97M-V against r²SCAN+rVV10": {"on_each_member's_sign": {"agree": 2, "disagree": 0}, "on_each_pair's_order": {"agree": 1, "disagree": 0}, "mean_difference": 0.065, "mean_absolute_difference_as_percent_of_the_mean_size": 5.2, "mean_absolute_difference_in_changes_between_members_as_percent_of_their_mean_size": 24.3}, "RPBE against r²SCAN+rVV10": {"on_each_member's_sign": {"agree": 2, "disagree": 0}, "on_each_pair's_order": {"agree": 1, "disagree": 0}, "mean_difference": -0.025, "mean_absolute_difference_as_percent_of_the_mean_size": 5.2, "mean_absolute_difference_in_changes_between_members_as_percent_of_their_mean_size": 35.1}}}, {"quantity": "the largest rise on the whole way from the reactants to the products, any desorption included, in eV", "methods_and_checks": ["Plane-wave PAW DFT on slabs in the DFT code, with no zero-point terms. A learned potential proposed the structures, r²SCAN+rVV10 converged them, and any other method is a single point on those. This sort of step missed our check against measurements. Against 4 measured apparent activation energies, of silanes with silica's OH and of water with Al–CH₃, with zero-point terms added, r²SCAN+rVV10 was off by 0.27 eV on average (31% of their mean size), and too low in 2. On the same structures the error was 0.26 eV (30%) in HSE06-D3(BJ), 0.28 eV (33%) in rev-vdW-DF2, 0.48 eV (56%) in RPBE. Of 5 differences over 0.3 eV between those cases, r²SCAN+rVV10 had the right sign in 3, and was off by 0.45 eV (55%) on average. One reference was measured in supercritical CO₂, and one is our slope through two measured rates. No barrier of a metal precursor, or on a nitride, was checked. As a rough test of energies, one molecule's ligand exchanges in r²SCAN+rVV10 released this share of a whole cycle's measured heat, which includes the film's condensation: 72% for Al₂O₃. RPBE has no dispersion term, so can put a state that dispersion binds, as it does a large adsorbed molecule, far too high. The methods' agreement is therefore also counted without it."], "members": [{"member": "hydroxylated monoclinic HfO₂(-111), with 2.3 terminal OH and 2.3 bridging OH per nm²", "note": "Its own record lists a doubt. It counts from the gas bound at another site.", "r²SCAN+rVV10": 1.94, "HSE06-D3(BJ)": 2.06, "rev-vdW-DF2": 1.69, "RPBE": 1.34, "ωB97M-V": 1.87}, {"member": "α-cristobalite SiO₂(101) with 4.9 single silanols per nm²", "r²SCAN+rVV10": 1.22, "HSE06-D3(BJ)": 1.39, "rev-vdW-DF2": 1.07, "RPBE": 1.1, "ωB97M-V": 1.19}], "agreement": {"margin": 0.03, "all methods but RPBE": {"on_each_member's_sign": {"agree": 2, "disagree": 0}, "on_each_pair's_order": {"agree": 1, "disagree": 0}}, "all methods": {"on_each_member's_sign": {"agree": 2, "disagree": 0}, "on_each_pair's_order": {"agree": 1, "disagree": 0}}, "HSE06-D3(BJ) against r²SCAN+rVV10": {"on_each_member's_sign": {"agree": 2, "disagree": 0}, "on_each_pair's_order": {"agree": 1, "disagree": 0}, "mean_difference": 0.145, "mean_absolute_difference_as_percent_of_the_mean_size": 9.2, "mean_absolute_difference_in_changes_between_members_as_percent_of_their_mean_size": 6.9}, "rev-vdW-DF2 against r²SCAN+rVV10": {"on_each_member's_sign": {"agree": 2, "disagree": 0}, "on_each_pair's_order": {"agree": 1, "disagree": 0}, "mean_difference": -0.2, "mean_absolute_difference_as_percent_of_the_mean_size": 12.7, "mean_absolute_difference_in_changes_between_members_as_percent_of_their_mean_size": 13.9}, "ωB97M-V against r²SCAN+rVV10": {"on_each_member's_sign": {"agree": 2, "disagree": 0}, "on_each_pair's_order": {"agree": 1, "disagree": 0}, "mean_difference": -0.05, "mean_absolute_difference_as_percent_of_the_mean_size": 3.2, "mean_absolute_difference_in_changes_between_members_as_percent_of_their_mean_size": 5.6}, "RPBE against r²SCAN+rVV10": {"on_each_member's_sign": {"agree": 2, "disagree": 0}, "on_each_pair's_order": {"agree": 1, "disagree": 0}, "mean_difference": -0.36, "mean_absolute_difference_as_percent_of_the_mean_size": 22.8, "mean_absolute_difference_in_changes_between_members_as_percent_of_their_mean_size": 66.7}}}, {"quantity": "the saddle's energy from the gas, in eV", "methods_and_checks": ["Plane-wave PAW DFT on slabs in the DFT code, with no zero-point terms. A learned potential proposed the structures, r²SCAN+rVV10 converged them, and any other method is a single point on those. This sort of step missed our check against measurements. Against 4 measured apparent activation energies, of silanes with silica's OH and of water with Al–CH₃, with zero-point terms added, r²SCAN+rVV10 was off by 0.27 eV on average (31% of their mean size), and too low in 2. On the same structures the error was 0.26 eV (30%) in HSE06-D3(BJ), 0.28 eV (33%) in rev-vdW-DF2, 0.48 eV (56%) in RPBE. Of 5 differences over 0.3 eV between those cases, r²SCAN+rVV10 had the right sign in 3, and was off by 0.45 eV (55%) on average. One reference was measured in supercritical CO₂, and one is our slope through two measured rates. No barrier of a metal precursor, or on a nitride, was checked. As a rough test of energies, one molecule's ligand exchanges in r²SCAN+rVV10 released this share of a whole cycle's measured heat, which includes the film's condensation: 72% for Al₂O₃. RPBE has no dispersion term, so can put a state that dispersion binds, as it does a large adsorbed molecule, far too high. The methods' agreement is therefore also counted without it."], "members": [{"member": "hydroxylated monoclinic HfO₂(-111), with 2.3 terminal OH and 2.3 bridging OH per nm²", "note": "Its own record lists a doubt.", "r²SCAN+rVV10": -0.32, "HSE06-D3(BJ)": -0.23, "rev-vdW-DF2": -0.26, "RPBE": 0.35, "ωB97M-V": -0.23}, {"member": "α-cristobalite SiO₂(101) with 4.9 single silanols per nm²", "r²SCAN+rVV10": -0.1, "HSE06-D3(BJ)": -0.02, "rev-vdW-DF2": -0.06, "RPBE": 0.32, "ωB97M-V": 0.06}], "agreement": {"margin": 0.03, "all methods but RPBE": {"on_each_member's_sign": {"agree": 1, "disagree": 1}, "on_each_pair's_order": {"agree": 1, "disagree": 0}}, "all methods": {"on_each_member's_sign": {"agree": 0, "disagree": 2}, "on_each_pair's_order": {"agree": 0, "disagree": 0, "too_close_to_tell": 1}}, "HSE06-D3(BJ) against r²SCAN+rVV10": {"on_each_member's_sign": {"agree": 1, "disagree": 0, "too_close_to_tell": 1}, "on_each_pair's_order": {"agree": 1, "disagree": 0}, "mean_difference": 0.085, "mean_absolute_difference_as_percent_of_the_mean_size": 40.5, "mean_absolute_difference_in_changes_between_members_as_percent_of_their_mean_size": 4.5}, "rev-vdW-DF2 against r²SCAN+rVV10": {"on_each_member's_sign": {"agree": 2, "disagree": 0}, "on_each_pair's_order": {"agree": 1, "disagree": 0}, "mean_difference": 0.05, "mean_absolute_difference_as_percent_of_the_mean_size": 23.8, "mean_absolute_difference_in_changes_between_members_as_percent_of_their_mean_size": 9.1}, "ωB97M-V against r²SCAN+rVV10": {"on_each_member's_sign": {"agree": 1, "disagree": 1}, "on_each_pair's_order": {"agree": 1, "disagree": 0}, "mean_difference": 0.125, "mean_absolute_difference_as_percent_of_the_mean_size": 59.5, "mean_absolute_difference_in_changes_between_members_as_percent_of_their_mean_size": 31.8}, "RPBE against r²SCAN+rVV10": {"on_each_member's_sign": {"agree": 0, "disagree": 2}, "on_each_pair's_order": {"agree": 0, "disagree": 0, "too_close_to_tell": 1}, "mean_difference": 0.545, "mean_absolute_difference_as_percent_of_the_mean_size": 259.5, "mean_absolute_difference_in_changes_between_members_as_percent_of_their_mean_size": 113.6}}}, {"quantity": "the adsorption energy, in eV", "methods_and_checks": ["Plane-wave PAW DFT on slabs in the DFT code, with no zero-point terms. A learned potential proposed the structures, r²SCAN+rVV10 converged them, and any other method is a single point on those. This sort of step missed our check against measurements. Against 4 measured apparent activation energies, of silanes with silica's OH and of water with Al–CH₃, with zero-point terms added, r²SCAN+rVV10 was off by 0.27 eV on average (31% of their mean size), and too low in 2. On the same structures the error was 0.26 eV (30%) in HSE06-D3(BJ), 0.28 eV (33%) in rev-vdW-DF2, 0.48 eV (56%) in RPBE. Of 5 differences over 0.3 eV between those cases, r²SCAN+rVV10 had the right sign in 3, and was off by 0.45 eV (55%) on average. One reference was measured in supercritical CO₂, and one is our slope through two measured rates. No barrier of a metal precursor, or on a nitride, was checked. As a rough test of energies, one molecule's ligand exchanges in r²SCAN+rVV10 released this share of a whole cycle's measured heat, which includes the film's condensation: 72% for Al₂O₃. RPBE has no dispersion term, so can put a state that dispersion binds, as it does a large adsorbed molecule, far too high. The methods' agreement is therefore also counted without it."], "members": [{"member": "hydroxylated monoclinic HfO₂(-111), with 2.3 terminal OH and 2.3 bridging OH per nm²", "note": "Its own record lists a doubt.", "r²SCAN+rVV10": -1.75, "HSE06-D3(BJ)": -1.67, "rev-vdW-DF2": -1.56, "RPBE": -0.98, "ωB97M-V": -1.68}, {"member": "α-cristobalite SiO₂(101) with 4.9 single silanols per nm²", "note": "In its adsorbed state a bond of the surface's own has already changed.", "r²SCAN+rVV10": -1.16, "HSE06-D3(BJ)": -1.16, "rev-vdW-DF2": -1.04, "RPBE": -0.78, "ωB97M-V": -1.12}], "agreement": {"margin": 0.03, "all methods but RPBE": {"on_each_member's_sign": {"agree": 2, "disagree": 0}, "on_each_pair's_order": {"agree": 1, "disagree": 0}}, "all methods": {"on_each_member's_sign": {"agree": 2, "disagree": 0}, "on_each_pair's_order": {"agree": 1, "disagree": 0}}, "HSE06-D3(BJ) against r²SCAN+rVV10": {"on_each_member's_sign": {"agree": 2, "disagree": 0}, "on_each_pair's_order": {"agree": 1, "disagree": 0}, "mean_difference": 0.04, "mean_absolute_difference_as_percent_of_the_mean_size": 2.7, "mean_absolute_difference_in_changes_between_members_as_percent_of_their_mean_size": 13.6}, "rev-vdW-DF2 against r²SCAN+rVV10": {"on_each_member's_sign": {"agree": 2, "disagree": 0}, "on_each_pair's_order": {"agree": 1, "disagree": 0}, "mean_difference": 0.155, "mean_absolute_difference_as_percent_of_the_mean_size": 10.7, "mean_absolute_difference_in_changes_between_members_as_percent_of_their_mean_size": 11.9}, "ωB97M-V against r²SCAN+rVV10": {"on_each_member's_sign": {"agree": 2, "disagree": 0}, "on_each_pair's_order": {"agree": 1, "disagree": 0}, "mean_difference": 0.055, "mean_absolute_difference_as_percent_of_the_mean_size": 3.8, "mean_absolute_difference_in_changes_between_members_as_percent_of_their_mean_size": 5.1}, "RPBE against r²SCAN+rVV10": {"on_each_member's_sign": {"agree": 2, "disagree": 0}, "on_each_pair's_order": {"agree": 1, "disagree": 0}, "mean_difference": 0.575, "mean_absolute_difference_as_percent_of_the_mean_size": 39.5, "mean_absolute_difference_in_changes_between_members_as_percent_of_their_mean_size": 66.1}}}, {"quantity": "the reaction energy, in eV", "methods_and_checks": ["Plane-wave PAW DFT on slabs in the DFT code, with no zero-point terms. A learned potential proposed the structures, r²SCAN+rVV10 converged them, and any other method is a single point on those. This sort of step missed our check against measurements. Against 4 measured apparent activation energies, of silanes with silica's OH and of water with Al–CH₃, with zero-point terms added, r²SCAN+rVV10 was off by 0.27 eV on average (31% of their mean size), and too low in 2. On the same structures the error was 0.26 eV (30%) in HSE06-D3(BJ), 0.28 eV (33%) in rev-vdW-DF2, 0.48 eV (56%) in RPBE. Of 5 differences over 0.3 eV between those cases, r²SCAN+rVV10 had the right sign in 3, and was off by 0.45 eV (55%) on average. One reference was measured in supercritical CO₂, and one is our slope through two measured rates. No barrier of a metal precursor, or on a nitride, was checked. As a rough test of energies, one molecule's ligand exchanges in r²SCAN+rVV10 released this share of a whole cycle's measured heat, which includes the film's condensation: 72% for Al₂O₃. RPBE has no dispersion term, so can put a state that dispersion binds, as it does a large adsorbed molecule, far too high. The methods' agreement is therefore also counted without it."], "members": [{"member": "hydroxylated monoclinic HfO₂(-111), with 2.3 terminal OH and 2.3 bridging OH per nm²", "note": "Its own record lists a doubt.", "r²SCAN+rVV10": 0.03, "HSE06-D3(BJ)": 0.36, "rev-vdW-DF2": 0.02, "RPBE": -0.05, "ωB97M-V": 0.09}, {"member": "α-cristobalite SiO₂(101) with 4.9 single silanols per nm²", "r²SCAN+rVV10": 0.06, "HSE06-D3(BJ)": 0.24, "rev-vdW-DF2": 0.03, "RPBE": -0.04, "ωB97M-V": 0.07}], "agreement": {"margin": 0.03, "all methods but RPBE": {"on_each_member's_sign": {"agree": 0, "disagree": 0, "too_close_to_tell": 2}, "on_each_pair's_order": {"agree": 0, "disagree": 0, "too_close_to_tell": 1}}, "all methods": {"on_each_member's_sign": {"agree": 0, "disagree": 2}, "on_each_pair's_order": {"agree": 0, "disagree": 0, "too_close_to_tell": 1}}, "HSE06-D3(BJ) against r²SCAN+rVV10": {"on_each_member's_sign": {"agree": 1, "disagree": 0, "too_close_to_tell": 1}, "on_each_pair's_order": {"agree": 0, "disagree": 0, "too_close_to_tell": 1}, "mean_difference": 0.255, "mean_absolute_difference_as_percent_of_the_mean_size": 566.7, "mean_absolute_difference_in_changes_between_members_as_percent_of_their_mean_size": null}, "rev-vdW-DF2 against r²SCAN+rVV10": {"on_each_member's_sign": {"agree": 0, "disagree": 0, "too_close_to_tell": 2}, "on_each_pair's_order": {"agree": 0, "disagree": 0, "too_close_to_tell": 1}, "mean_difference": -0.02, "mean_absolute_difference_as_percent_of_the_mean_size": 44.4, "mean_absolute_difference_in_changes_between_members_as_percent_of_their_mean_size": null}, "ωB97M-V against r²SCAN+rVV10": {"on_each_member's_sign": {"agree": 1, "disagree": 0, "too_close_to_tell": 1}, "on_each_pair's_order": {"agree": 0, "disagree": 0, "too_close_to_tell": 1}, "mean_difference": 0.035, "mean_absolute_difference_as_percent_of_the_mean_size": 77.8, "mean_absolute_difference_in_changes_between_members_as_percent_of_their_mean_size": null}, "RPBE against r²SCAN+rVV10": {"on_each_member's_sign": {"agree": 0, "disagree": 1, "too_close_to_tell": 1}, "on_each_pair's_order": {"agree": 0, "disagree": 0, "too_close_to_tell": 1}, "mean_difference": -0.09, "mean_absolute_difference_as_percent_of_the_mean_size": 200.0, "mean_absolute_difference_in_changes_between_members_as_percent_of_their_mean_size": null}}}]}